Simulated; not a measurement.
{"material": "P6₃/mmc Ru(10-11) on Fm-3m Au(111)", "family": "joints between two conductors", "design": {"substrate": "Au", "film": "Ru", "fit": 1}, "method": "One abrupt interface between two stoichiometric slabs in vacuum, at 0 K, with the film strained to the substrate. Indices are on the axes of each space group's standard setting. Each crystal was relaxed beforehand in r²SCAN+rVV10 in VASP. The learned potential PET-MAD ranked its faces and endings, and with D3 chose the arrangement, and but for magnetic metals and some other magnets set the film's thinning and inner displacements and each slab's far face, which DFT holds as they are. r²SCAN+rVV10 in our DFT code (PAW, 480 eV, dipole correction) relaxed up to 6 Å on each side of the interface, and the same atoms of each slab alone, for up to three pairs of endings. The values are those of the pair with the highest work of separation less the cost of its two cuts, which is the potential's less what the bare slabs gain in DFT.", "check_against_measurements": {"summary": "The works were compared with published values for 30 pairs. The 6 pairs of solid elements, whose values rest on estimated surface energies, were 0.27 J/m² off (root mean square), but the 24 of a metal on a carbide, nitride or boride, mostly measured as liquid drops and then raised by 28% (the median by which the solid metals' calculated surface energies exceed their liquids' measured surface tensions), were 1.3 J/m² too high on average, and their differences hardly beat predicting none (1.15 against 1.26 J/m²). The work functions of 41 faces, nearly all of elements, were 0.31 eV off, and 0.11 eV too low on average. Works between other compounds, and the distance, are unchecked. About a fifth of the library was added after this comparison: most of its magnets, ordered alloys and semimetals, every crystal of over 24 atoms, and those with Pr, Nd or a noble gas.", "properties": {"work of separation": {"bar": "missed, with an error in a change of 1.18 J/m², against a bar of 0.45 and 1.44 for predicting no change", "least_change_taken_as_resolved": "1.45 J/m²"}, "contact potential": {"bar": "missed, with an error in a change of 0.41 eV, against a bar of 0.30 and 0.82 for predicting no change", "least_change_taken_as_resolved": "0.45 eV"}}}, "warnings": ["Nothing tests how far the two crystals would react in time, or whether this interface could be grown. Other faces, endings or oxygen contents can give very different values."], "substrate": {"formula": "Au", "space_group": "Fm-3m", "lattice_lengths_A": [4.112, 4.112, 4.112], "face": "(111)", "cells_in_the_ending": 1, "outer_planes_before_relaxing": "Au, Au at 2.4 Å", "bare_work_function_eV": 5.24}, "film": {"formula": "Ru", "space_group": "P6_3/mmc", "lattice_lengths_A": [2.699, 2.699, 4.267], "face": "(10-11)", "cells_in_the_ending": 1, "outer_planes_before_relaxing": "Ru, Ru at 0.3 Å, Ru at 2.1 Å, Ru at 2.4 Å", "note": "The lattice lengths are the unstrained crystal's, and the bare levels the strained film's.", "bare_work_function_eV": 5.07}, "fit": "4 cells of Ru(10-11) on 7 of Au(111), with [11-2-3] along [1-21], in 51.2 Å² and 83 atoms; the film is strained by +0.8% and −3.2% in the plane and +1.0% along its normal", "values": {"work_of_separation_J_per_m2": 3.45, "shortest_distance_across_A": 2.68, "contact_potential_eV": -0.17}, "standard_errors": {}, "definitions": {"work_of_separation_J_per_m2": "The energy to part the interface into two relaxed slabs, with the film still strained.", "shortest_distance_across_A": "The shortest distance between an atom of the substrate and one of the film.", "contact_potential_eV": "The film's work function less the substrate's, on the bare faces that join."}, "search": ["the learned potential PET-MAD, with D3's dispersion, relaxed 32 placings, and has a work of separation of 3.42 J/m² for this one", "Ru ends, before relaxing and in one cell of its face, in Ru, Ru at 0.3 Å, Ru at 2.1 Å, Ru at 2.4 Å"], "other_endings": [], "bonding": "shortest distance across 2.68 Å (Ru–Au, the film's atom first); contacts within 1.17 times their covalent radii and 0.7 Å of both atoms' shortest: Ru–Au 42.9 per nm² at 2.68–3.16 Å", "structure": {"cell_A": [[0.0, 5.036, 0.0], [-10.176, -2.518, 0.0], [0.0, 0.0, 35.84]], "symbols": "Au Au Au Au Au Au Au Au Au Au Au Au Au Au Au Au Au Au Au Au Au Au Au Au Au Au Au Au Au Au Au Au Au Au Au Ru Ru Ru Ru Ru Ru Ru Ru Ru Ru Ru Ru Ru Ru Ru Ru Ru Ru Ru Ru Ru Ru Ru Ru Ru Ru Ru Ru Ru Ru Ru Ru Ru Ru Ru Ru Ru Ru Ru Ru Ru Ru Ru Ru Ru Ru Ru Ru", "substrate_atoms": 35, "positions_from_the_learned_potential_A": [[-8.72, 1.68, 6.78], [-8.72, -0.0, 9.21], [-7.27, 0.84, 11.58], [-8.72, 1.71, 14.01], [-8.67, 0.04, 16.3], [-5.81, 1.68, 6.78], [-5.81, -0.0, 9.21], [-4.36, 0.84, 11.58], [-5.84, 1.66, 14.01], [-5.74, -0.22, 16.26], [-7.27, -0.84, 6.78], [-7.27, 2.51, 9.21], [-5.81, 3.36, 11.58], [-7.28, -0.86, 13.96], [-7.34, 2.49, 16.53], [-2.91, 1.68, 6.78], [-2.91, -0.0, 9.21], [-1.45, 0.84, 11.58], [-2.92, 1.71, 13.95], [-2.85, 0.02, 16.2], [-4.36, -0.84, 6.78], [-4.36, 2.51, 9.21], [-2.91, 3.36, 11.58], [-4.36, -0.88, 13.92], [-4.46, 2.32, 16.45], [-10.17, -0.84, 6.78], [-10.18, 2.51, 9.21], [-8.72, -1.68, 11.58], [-0.01, 1.71, 13.98], [-0.01, 0.22, 16.44], [-1.45, 4.19, 6.78], [-1.45, 2.51, 9.21], [0.0, 3.36, 11.58], [-1.42, 4.22, 13.94], [-1.52, 2.65, 16.38], [-8.28, -0.42, 29.06], [-8.98, 2.07, 28.79], [-7.29, -1.8, 27.08], [-7.98, 0.7, 26.79], [-8.86, 2.45, 25.02], [-9.55, -0.09, 24.69], [-7.88, 1.04, 22.97], [-8.57, -1.49, 22.65], [-9.45, 0.23, 20.89], [-7.6, 2.12, 20.56], [-8.46, -1.13, 18.85], [-9.16, 1.38, 18.6], [-0.64, 2.73, 29.06], [-1.35, 0.18, 28.79], [-9.83, -1.17, 27.08], [-0.35, 3.84, 26.79], [-1.23, 0.56, 25.02], [-1.92, 3.06, 24.69], [-0.25, 4.19, 22.98], [-0.93, 1.66, 22.66], [-1.82, 3.38, 20.91], [-10.14, -2.29, 20.58], [-0.82, 2.0, 18.9], [-1.53, 4.51, 18.59], [-3.19, 3.36, 29.06], [-3.89, 0.81, 28.79], [-2.2, 1.98, 27.08], [-2.9, -0.56, 26.79], [-3.77, 1.19, 25.02], [-4.46, 3.69, 24.69], [-2.79, -0.21, 22.97], [-3.48, 2.29, 22.65], [-4.36, -1.01, 20.88], [-2.52, 0.86, 20.57], [-3.35, 2.68, 18.88], [-4.09, 0.16, 18.56], [-5.73, -1.05, 29.06], [-6.43, 1.44, 28.79], [-4.75, 2.61, 27.08], [-5.44, 0.07, 26.79], [-6.32, 1.82, 25.02], [-7.0, -0.71, 24.69], [-5.34, 0.42, 22.97], [-6.02, 2.92, 22.65], [-6.91, -0.39, 20.87], [-5.06, 1.5, 20.55], [-5.9, 3.3, 18.82], [-6.63, 0.75, 18.59]], "relaxed_positions_A": [[-8.72, 1.68, 6.78], [-8.72, -0.0, 9.21], [-7.27, 0.84, 11.58], [-8.71, 1.71, 14.0], [-8.66, 0.04, 16.28], [-5.81, 1.68, 6.78], [-5.81, -0.0, 9.21], [-4.36, 0.84, 11.58], [-5.83, 1.66, 14.01], [-5.72, -0.26, 16.24], [-7.27, -0.84, 6.78], [-7.27, 2.51, 9.21], [-5.81, 3.36, 11.58], [-7.28, -0.86, 13.94], [-7.35, 2.5, 16.51], [-2.91, 1.68, 6.78], [-2.91, -0.0, 9.21], [-1.45, 0.84, 11.58], [-2.92, 1.72, 13.94], [-2.84, 0.0, 16.16], [-4.36, -0.84, 6.78], [-4.36, 2.51, 9.21], [-2.91, 3.36, 11.58], [-4.35, -0.87, 13.9], [-4.47, 2.28, 16.44], [-10.17, -0.84, 6.78], [-10.18, 2.51, 9.21], [-8.72, -1.68, 11.58], [-0.01, 1.71, 13.97], [-0.01, 0.22, 16.44], [-1.45, 4.19, 6.78], [-1.45, 2.51, 9.21], [0.0, 3.36, 11.58], [-1.4, 4.22, 13.92], [-1.53, 2.63, 16.35], [-8.28, -0.41, 29.03], [-8.98, 2.08, 28.76], [-7.3, -1.79, 27.05], [-7.99, 0.7, 26.76], [-8.87, 2.45, 24.99], [-9.56, -0.08, 24.67], [-7.88, 1.04, 22.94], [-8.57, -1.49, 22.62], [-9.46, 0.23, 20.86], [-7.61, 2.13, 20.53], [-8.47, -1.14, 18.83], [-9.17, 1.35, 18.59], [-0.65, 2.74, 29.03], [-1.35, 0.19, 28.76], [-9.84, -1.16, 27.05], [-0.36, 3.85, 26.76], [-1.24, 0.57, 24.99], [-1.92, 3.07, 24.67], [-0.25, 4.18, 22.95], [-0.94, 1.66, 22.62], [-1.82, 3.39, 20.87], [-10.14, -2.29, 20.55], [-0.83, 2.0, 18.88], [-1.55, 4.49, 18.57], [-3.19, 3.36, 29.03], [-3.9, 0.82, 28.76], [-2.21, 1.98, 27.05], [-2.9, -0.56, 26.76], [-3.78, 1.19, 24.99], [-4.47, 3.7, 24.67], [-2.8, -0.22, 22.94], [-3.49, 2.29, 22.61], [-4.37, -1.01, 20.84], [-2.51, 0.87, 20.54], [-3.34, 2.66, 18.86], [-4.1, 0.14, 18.54], [-5.74, -1.04, 29.03], [-6.44, 1.45, 28.76], [-4.75, 2.61, 27.05], [-5.45, 0.07, 26.76], [-6.32, 1.82, 24.99], [-7.01, -0.71, 24.67], [-5.34, 0.41, 22.94], [-6.03, 2.93, 22.61], [-6.92, -0.39, 20.83], [-5.07, 1.5, 20.52], [-5.89, 3.29, 18.8], [-6.64, 0.74, 18.55]], "largest_force_eV_per_A": 0.016}, "run_times": ["structure search with the learned potential PET-MAD and D3 (83 atoms): 130 s on 16 vCPUs (AMD EPYC).", "r²SCAN+rVV10 relaxation of a slab in our DFT code, 3 runs (35 to 83 atoms): 39 to 166 s each on 16 vCPUs (AMD EPYC, Intel Xeon).", "r²SCAN+rVV10 single point of a slab in our DFT code, 3 runs (35 to 83 atoms): 46 to 324 s each on 16 vCPUs (AMD EPYC)."]}